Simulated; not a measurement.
{"formula": "Rb3KCu2F9", "space_group": "P-3m1", "property": "band gap", "method": {"name": "HSE06, without phonons or spin–orbit coupling", "program": "dft", "known_error": "In our tests on 44 magnetic insulators of 3d metals, HSE06 missed the measured gap, mostly an edge of absorption, by 0.7 eV on average, and was usually too wide."}, "notes": ["Whether the gap is direct is judged in the zone of the magnetic cell, which is twice as large as the crystal's primitive cell and folds its bands.", "HSE06 can hold up moments and open a false gap in a compound of more than divalent copper that is really a metal.", "The remaining notes are on the crystal's structure and ground state.", "r²SCAN can choose the wrong magnetic order, or give one to a crystal that really has none."], "caution": "The crystal's structure or ground state is in some doubt; see the notes after the results.", "structure": {"cell": {"a": 5.946, "c": 7.593}, "sites": [["Rb", "1a", 0, 0, 0], ["Rb", "2d", "1/3", "2/3", 0.3311], ["K", "1b", 0, 0, 0.5], ["Cu", "2d", "1/3", "2/3", 0.8552], ["F", "3e", 0.5, 0, 0], ["F", "6i", 0.1829, 0.8171, 0.7099]], "relaxed_in": "r²SCAN", "starting_structure": "a calculated one from the Alexandria database"}, "values": {"band_gap_eV": 0.97, "gap_type": "indirect", "least_direct_gap_eV": 1.0}, "ground_state": {"method": "r²SCAN", "program": "dft", "energy_above_hull_meV_per_atom": 29, "band_gap_eV": 0.58, "magnetic_order": "antiferromagnetic"}, "notes_on_the_results": {"notes": ["The remaining notes are on the crystal's structure and ground state.", "In its magnetic order, a distortion strains the crystal by up to 2.0% and shifts atoms by up to 0.05 Å, which is averaged out in the structure that is given."]}, "run_times": {"this_property": ["HSE06 single point with band energies (30 atoms, 24 k-points, bands at 5 k-points, spin-polarised): 2.6 min on 16 vCPUs (Intel Xeon).", "PBEsol+U single point (30 atoms, 9 k-points, spin-polarised): 16 s on 4 vCPUs (Intel Xeon).", "HSE06 single point (30 atoms, 24 k-points, spin-polarised): 2.2 min on 16 vCPUs (Intel Xeon).", "Together these used 78 vCPU-minutes."]}}